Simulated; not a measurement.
{"formula": "Li8N2Se", "space_group": "I4_1md", "property": "point defect", "of": {"defect": "Fe on Li's site", "site": ["Li", "4a", 0, 0, 0.4229]}, "method": {"name": "HSE06 supercell at one k-point, with the atoms held where r²SCAN left them after a search in PBEsol, and corrected for its size", "program": "VASP 6.6.1, with our DFT code for the band gap and the permittivities, and pydefect 0.10.1 for the correction", "known_error": "Twelve levels of V to Ni in five semiconductors, none an oxide or halide, lay 0.2 eV too near the valence band on average and up to 0.75."}, "notes": ["VASP then ran HSE06 on five of the defect's structures and on the perfect cell, with the atoms held. Those are the states that were stable in r²SCAN or might become so, with any other spin that lay lowest in PBEsol but that neither of the two could hold, and the hybrid hasn't tested any other charge. The valence-band top is the perfect cell's highest level, moved by r²SCAN's step from its k-point to the true top, and the gap of 3.0 eV is HSE06's by our DFT code.", "Only the nearest neighbours are listed, so longer bonds may be left out.", "The remaining notes are on the crystal's structure and ground state.", "The gap in r²SCAN is typically 20 to 30% too narrow, by our tests."], "caution": "Some of these results are doubtful; see the notes after them.", "structure": {"cell": {"a": 7.02, "c": 9.897}, "sites": [["Li", "4a", 0, 0, 0], ["Li", "4a", 0, 0, 0.4229], ["Li", "8b", 0, 0.1533, 0.1935], ["Li", "16c", 0.1881, 0.2353, 0.5584], ["N", "8b", 0, 0.2685, 0.3841], ["Se", "4a", 0, 0, 0.7349]], "relaxed_in": "r²SCAN", "starting_structure": "a calculated one from the Materials Project"}, "values": {"host_band_gap_eV": 3.0, "stable_charges": [2, 1, 0], "transition_levels": [{"charges": "+2/+1", "above_valence_band_eV": 0.64, "below_conduction_band_eV": 2.36}, {"charges": "+1/0", "above_valence_band_eV": 1.61, "below_conduction_band_eV": 1.39}]}, "ground_state": {"method": "r²SCAN", "program": "our DFT code", "energy_above_hull_meV_per_atom": 0, "magnetic_order": "none"}, "notes_on_the_results": {"notes": ["Charges from +3 to −1 were calculated, in a supercell of 88 atoms whose images lie 9.9 Å apart. There, at one mean-value k-point, away from Γ, VASP relaxed 30 defect structures with PBEsol, and then, with r²SCAN, the best at each charge that the defect held. A relaxation stops, often at its first step in the second functional, once it is predicted to gain under 4 meV more in the first or 8 meV in the second, and that gain is counted. One that runs out of steps may have up to 50 meV left. The size correction (after Kumagai and Oba) uses a static permittivity of 18.5 to 18.6 by axis. Of three sites it is on the one that is lowest at a charge of +1, by 0.08 and 1.24 eV in PBEsol. Its other charges were started only there, and on another site its levels may differ. Of the four sites that Li has, only three were calculated.", "As the Fermi level rises through the gap, the defect's charge goes from +2 to +1, then 0. (+2/+1) lies 0.64 eV above the valence-band top and 2.36 eV below the conduction-band bottom. (+1/0) lies 1.61 eV above the valence-band top and 1.39 eV below the conduction-band bottom. No negative state was found to be stable in the gap.", "Counting from the valence-band top, the study from r²SCAN's energies, in the same gap, has (+3/+2) at 0.41 eV; (+2/+1) at 0.84 eV; (+1/0) at 1.62 eV.", "At a charge of +1, with four unpaired electrons and 90% of the atoms' spin on one Fe, it has 2 N at 1.88 Å, where Li had 2 N at 1.92 Å, and lies 0.4 Å off the site. At a charge of 0, with three unpaired electrons and 94% of the atoms' spin on one Fe, it has 2 N at 1.87 Å, where Li had 2 N at 1.92 Å. At a charge of +2, with five unpaired electrons and 83% of the atoms' spin on one Fe, it has 4 N at 1.95 to 2.16 Å and 2 Li at 2.19 Å, where Li had 2 N at 1.92 Å, and lies 1.2 Å off the site.", "At a charge of +3 and +2 at least one starting structure didn't settle, or rearranged the whole cell, and is left out. Where Fe has a partly filled d or f shell, its levels are less sure, since its structures and spins come from semilocal functionals, and a hybrid too can misplace such a shell.", "HSE06 often makes so wide a gap too narrow, by a few tenths of an eV or, in the widest, by over 2 eV, so levels may lie further from one edge or both than is given, and one just inside the true gap may be missed."]}, "run_times": {"this_property": ["Our DFT code, r²SCAN single point (22 atoms, 75 k-points): 10 s on 4 vCPUs (Intel Xeon).", "Our DFT code, HSE06 single point with band energies (22 atoms, 75 k-points, bands at 4 k-points): 1.8 min on 16 vCPUs (Intel Xeon).", "Our DFT code, r²SCAN single point with band energies (22 atoms, 75 k-points, bands at 4 k-points): 12 s on 4 vCPUs (Intel Xeon).", "Our DFT code, r²SCAN DFPT Γ-point phonons, permittivity and Born charges with their ground state (22 atoms, 75 k-points, further k-points of its own for the field's response): 41 s on 16 vCPUs (AMD EPYC).", "pydefect, finite-size charge corrections, 33 runs: 2 to 4 s each on 4 vCPUs, summing to 91 s.", "Its runs, timed or not, include those on the perfect crystal, and the semilocal search for the defect's structures."]}}